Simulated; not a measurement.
{"series": "ScI3* → ScI2* + I* on Al₃Sc(111)", "what_changes": "the layer that covers the face", "about": "These values are gathered from the members' own records, and the series may have further members that aren't given here. A pair of members is compared in the methods that have both. The methods disagree on it if two put it in opposite orders, each by more than any stated margin, and it's otherwise too close to tell if one is within that margin. Signs are counted likewise. A percentage is null where the mean size is within the margin. Agreement between methods doesn't show that they're right.", "quantities": [{"quantity": "the top above the free molecule, in eV", "methods_and_checks": ["Plane-wave PAW DFT. rev-vdW-DF2 made the structures and vibrations, from starts that learned potentials proposed, and r²SCAN+rVV10, optB88-vdW and RPBE are single points on those structures. optB88-vdW is close kin to rev-vdW-DF2, so their agreement shows little. RPBE has no dispersion, so it binds large fragments too weakly, to the slab and to each other. A star marks what is adsorbed. Energies are electronic, with no zero-point energy unless they say so. PET-MAD ran with D3 dispersion. A covered cell keeps its whole layer, and no barrier to getting through that is counted. Against 15 barriers of small molecules on Ru, Rh, Ir and NiAl, derived from measurements (three are those of functionals that match molecular beams, one of them RPBE), the mean absolute error was 0.41 eV (46% of the mean size) in rev-vdW-DF2, 0.50 (55%) in r²SCAN+rVV10, 0.35 (39%) in optB88-vdW and 0.16 (18%) in RPBE. On average rev-vdW-DF2 put the 7 from the gas 0.56 eV (77%) too low, the 5 splittings on the surface 0.29 eV (31%) too low and the 3 recombinations 0.28 eV (22%) too high. In rev-vdW-DF2, 29 differences between them of over 0.2 eV (0.87 on average) were 58% off, and 86% had the right sign. So rev-vdW-DF2 missed our pass mark (0.2 eV and 25%, with differences under 50% off and 85% right in sign). RPBE met it. Trends between faces are barely tested. No measured case had a halogen, a precursor or a large ligand, or was on Mo or a silicide. That check is of clean faces. Among spectators only two values were checked, water's binding among O on Ru and CO's barrier to burning among O on Rh (with 0.44 of a layer, against the measured 0.5), and the mean absolute error was 0.18 eV (20% of the mean size) in rev-vdW-DF2, 0.33 (37%) in r²SCAN+rVV10, 0.18 (21%) in optB88-vdW and 0.27 (30%) in RPBE. These are too few for a pass."], "members": [{"member": "none", "rev-vdW-DF2": -2.9, "r²SCAN+rVV10": -2.96, "optB88-vdW": -2.94, "RPBE": -1.55}, {"member": "CH3CH(CH2)CH3*, 4 in the cell, or 3.4 a nm² (CH3CH(CH2)CH3 is isobutyl, C4H9)", "note": "Its own record lists doubts. ", "rev-vdW-DF2": -0.78, "r²SCAN+rVV10": -0.89, "optB88-vdW": -0.83, "RPBE": 1.88}, {"member": "C2H5*, 6 in the cell, or 5.2 a nm²", "note": "On the lowest proposed path DFT couldn't converge this step's saddle, so the barrier is only an estimate, which may be too high or too low. Its own record lists doubts. ", "rev-vdW-DF2": -0.29, "r²SCAN+rVV10": -0.38, "optB88-vdW": -0.35, "RPBE": 2.06}, {"member": "CH3*, 10 in the cell, or 8.6 a nm²", "rev-vdW-DF2": 0.15, "r²SCAN+rVV10": 0.09, "optB88-vdW": 0.07, "RPBE": 1.77}, {"member": "H*, 12 in the cell, or 10.3 a nm²", "note": "Its own record lists doubts.", "rev-vdW-DF2": -1.99, "r²SCAN+rVV10": -1.99, "optB88-vdW": -2.16, "RPBE": -0.47}, {"member": "Sc*, 12 in the cell, or 10.3 a nm²", "note": "Its own record lists doubts.", "rev-vdW-DF2": -4.2, "r²SCAN+rVV10": -4.45, "optB88-vdW": -4.32, "RPBE": -2.92}, {"member": "Al*, 19 in the cell, or 16.4 a nm²", "note": "The saddle's mode hardly changes the reacting Sc–I distance, so it's mainly another motion, such as a turn, a slide or an approach to the slab. Its own record lists doubts.", "rev-vdW-DF2": -2.42, "r²SCAN+rVV10": -2.29, "optB88-vdW": -2.53, "RPBE": -1.33}], "agreement": {"margin": 0.05, "all methods but RPBE": {"on_each_member's_sign": {"agree": 7, "disagree": 0}, "on_each_pair's_order": {"agree": 21, "disagree": 0}}, "all methods": {"on_each_member's_sign": {"agree": 5, "disagree": 2}, "on_each_pair's_order": {"agree": 19, "disagree": 2}}, "r²SCAN+rVV10 against rev-vdW-DF2": {"on_each_member's_sign": {"agree": 7, "disagree": 0}, "on_each_pair's_order": {"agree": 21, "disagree": 0}, "mean_difference": -0.0629, "mean_absolute_difference_as_percent_of_the_mean_size": 5.5, "mean_absolute_difference_in_changes_between_members_as_percent_of_their_mean_size": 7.0}, "optB88-vdW against rev-vdW-DF2": {"on_each_member's_sign": {"agree": 7, "disagree": 0}, "on_each_pair's_order": {"agree": 21, "disagree": 0}, "mean_difference": -0.09, "mean_absolute_difference_as_percent_of_the_mean_size": 4.9, "mean_absolute_difference_in_changes_between_members_as_percent_of_their_mean_size": 2.9}, "RPBE against rev-vdW-DF2": {"on_each_member's_sign": {"agree": 5, "disagree": 2}, "on_each_pair's_order": {"agree": 19, "disagree": 2}, "mean_difference": 1.7, "mean_absolute_difference_as_percent_of_the_mean_size": 93.2, "mean_absolute_difference_in_changes_between_members_as_percent_of_their_mean_size": 35.8}}}]}